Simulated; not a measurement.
{"property": "XPS core-level shifts at a defect", "host": "β-Ga₂O₃", "formula": "Ga2O3", "space_group": "C2/m", "defect": "Al on a site of Ga next to Ca on a site of Ga", "symbol": "Al_Ga–Ca_Ga(-1)", "charge": -1, "series": ["Core-level shifts of Ca in β-Ga₂O₃", "Core-level shifts of Al in β-Ga₂O₃", "Core-level shifts of the host's atoms around a guest on a site of Ga next to Ca on a site of Ga in β-Ga₂O₃"], "method": "Every value is calculated by DFT, and not measured, in the plane-wave PAW program VASP 6.6.1. The cell has 170 sites, on a lattice from r²SCAN in our DFT code, with one mean-value k-point, a cutoff of 410 eV, a finer grid for the density than usual and the PAW files Al_GW, Ca_sv, Ga_d_GW and O. The start is the lowest state of this charge in an earlier search of many sites, shapes and spins, in r²SCAN and HSE06. Its relaxation is in the meta-GGA r²SCAN, as a closed shell. That state's bonds, charges and core levels are used to choose at most three atoms, within 5.5 Å of the defect. On that structure, r²SCAN, the screened hybrid HSE06 and the GGA PBEsol give each one's binding energy as the difference of two total energies (ΔSCF), without and with a whole core hole. Its electron leaves the cell, the valence electrons relax, and the atoms and the other core electrons are held. The hole has no spin, and there is no spin–orbit coupling. Such an energy holds a constant of the PAW file, so only its shift is given, from a reference in the same supercell. Our own code aligns each cell with the perfect one by its far atoms' core levels, and takes out the potential of a charged defect's images, as Kumagai and Oba's point charges (Phys. Rev. B 89, 195205) in the crystal's calculated static permittivity. Bader charges are from critic2, with the smooth valence density summed in the whole density's basins, so they can differ from all-electron ones. The warm-ups start from neutral atoms' density, which in a charged cell draws a harmless warning from VASP's mixer (BRMIX).", "definitions": "A positive shift is to a higher binding energy. It's that between two peaks of one sample, with one Fermi level, in the limit of few defects. A defect that moves the Fermi level also moves all the peaks together, which isn't counted. A charged defect's own potential is counted, with no screening by free carriers or by a nearby defect of the other sign. The initial-state part is from the Kohn–Sham core level in the ground state, and the screening part is the rest, which is negative where the electrons screen the hole better than at the reference. The final state is the one that an SCF with a closed shell reached, and there are no satellites, widths or intensities. Few atoms lie beside a dilute defect, so a shift doesn't show that its peak could be seen. A small v is a vacancy.", "lab_check": "This method missed its lab check, whose mark was a mean miss of 25%. On 36 shifts of a host's atom with one or two known bonds changed, r²SCAN's mean miss was 0.63 eV, or 56% of the measured shifts' mean size (59% in HSE06 and 52% in PBEsol). Of the 34 that were measured at 0.3 eV or more, it gave 33 the right sign and 1 almost no shift, but it gave the smaller shift of Si–H in silicon the wrong sign. All are lines of O, C, Si, Ge or As, so no metal's line was checked, and none was measured at a lone defect in a bulk crystal. They are of the same bond at a surface, at an interface or in a film, where its strain, screening and charge differ. Our shift was too large in 13 of the 14 where our defect was charged (mostly O–H), and too small in 15 of the 22 where it was neutral. On 6 shifts between two forms of a guest, mostly in heavily doped or implanted samples, r²SCAN's mean miss was 2.55 eV (89%), with every sign right. Most of that miss is from two shifts in SiO₂ between forms of opposite charge, which it made about 2.5 times too large.", "known_error": "In our tests in r²SCAN, a cell about twice as large moved 35 shifts at 16 charged defects by a mean 0.02 eV (1.5% of their mean size) and at most 0.08, and 12 shifts at 6 neutral ones by a mean 0.04 eV (6%) and at most 0.15, at a deep defect in silicon. A cutoff of 600 eV with harder PAW files for the light elements moved 20 shifts by a mean 0.01 eV (0.7%). Like atoms' core levels in the perfect cells differ by up to 0.04 eV, and mostly by under 0.01, so a shift of under 0.1 eV means little. Searching 61 defects again, with three times the random moves, found a lower state at 7 of their 183 stable charges (4%).", "notes": ["In our tests on a few gas molecules, the frozen core of this PAW file for Al put two Al 2p shifts a mean 0.15 eV (12%) off all-electron ΔSCF's in PySCF."], "lines": [{"line": "Ca 2p", "atom": "Ca1", "which": "the defect's own Ca", "neighbours_in_r²SCAN": "6 O at 2.16 to 2.32 Å", "Bader_charge_in_r²SCAN_e": 1.55, "against": "the line of Ca_Ga(-1) in the same crystal", "shift_eV": {"r²SCAN": 0.01, "HSE06": 0.01, "PBEsol": 0.01}, "agreement_between_methods": "The three methods agree that it's within 0.1 eV of zero. They span 0.00 eV.", "parts_in_r²SCAN_eV": {"initial_state": 0.01, "screening": 0.0}, "alignment_and_images_included_in_r²SCAN_eV": 0.0, "reference_sites_in_r²SCAN": [{"neighbours": "6 O at 2.16 to 2.32 Å", "Bader_charge_e": 1.55}]}, {"line": "Al 2p", "atom": "Al2", "which": "the defect's own Al", "neighbours_in_r²SCAN": "6 O at 1.82 to 2.00 Å", "Bader_charge_in_r²SCAN_e": 2.53, "against": "the line of Al_Ga(0) in the same crystal", "shift_eV": {"r²SCAN": -0.56, "HSE06": -0.57, "PBEsol": -0.53}, "agreement_between_methods": "The three methods agree on the sign. They span 0.04 eV, or 7% of their mean size.", "parts_in_r²SCAN_eV": {"initial_state": -0.56, "screening": 0.0}, "alignment_and_images_included_in_r²SCAN_eV": -0.28, "reference_sites_in_r²SCAN": [{"neighbours": "6 O at 1.88 to 2.00 Å", "Bader_charge_e": 2.53}]}, {"line": "O 1s", "atom": "O3", "which": "the O whose bonds the defect changes most, or one of several such, which is on or near a site of its own, 1.8 Å from the nearest part of the defect", "neighbours_in_r²SCAN": "1 Ga at 1.80 Å, 1 Al at 1.82 Å and 1 Ca at 2.21 Å", "Bader_charge_in_r²SCAN_e": -1.44, "against": "the line of O on the same kind of site in the perfect crystal", "shift_eV": {"r²SCAN": -1.09, "HSE06": -1.12, "PBEsol": -1.06}, "shift_from_the_mean_line_of_all_its_sites_eV": {"r²SCAN": -1.32, "HSE06": -1.35, "PBEsol": -1.28}, "agreement_between_methods": "The three methods agree on the sign. They span 0.06 eV, or 6% of their mean size.", "parts_in_r²SCAN_eV": {"initial_state": -1.37, "screening": 0.28}, "alignment_and_images_included_in_r²SCAN_eV": -0.29, "reference_sites_in_r²SCAN": [{"share": 0.33, "neighbours": "4 Ga at 1.87 to 2.08 Å", "Bader_charge_e": -1.31, "shift_from_the_mean_eV": 0.1}, {"share": 0.33, "neighbours": "3 Ga at 1.84 to 1.94 Å", "Bader_charge_e": -1.3, "shift_from_the_mean_eV": 0.12}, {"is_this_atom's": true, "share": 0.33, "neighbours": "3 Ga at 1.84 to 1.94 Å", "Bader_charge_e": -1.3, "shift_from_the_mean_eV": -0.22}]}], "structure_in_r²SCAN": {"shape": "One Ca lies on a 6-fold site of Ga, with 6 O at 2.16 to 2.32 Å. One Al lies on a 6-fold site of Ga, with 6 O at 1.82 to 2.00 Å. Those two atoms are 3.09 Å apart. The site of Ga that holds Ca is of kind 2 of 2, which has 6 O at 1.94 to 2.07 Å in the perfect crystal. The site of Ga that holds Al is of kind 2 of 2, which has 6 O at 1.94 to 2.07 Å in the perfect crystal.", "largest_force_eV_per_Å": 0.03, "triplet_above_the_closed_shell_at_this_structure_and_k_point_eV": 3.61, "nearest_and_most_shifted_atoms": {"columns": "atom, x, y and z (Å from the defect's middle), Bader charge (e), and initial-state shift (eV; Al 2p, Ca 2p, Ga 2p and O 1s) from its own site in the perfect crystal, or for one of the defect's own atoms from its reference", "rows": ["Ca1 -0.006 1.542 -0.064 +1.55 +0.01", "Al2 0.007 -1.542 0.064 +2.53 -0.56", "O3 0.442 -0.299 -1.193 -1.44 -1.37", "O4 0.311 -3.019 -1.073 -1.39 -0.53", "O5 -1.873 -1.492 -0.276 -1.39 -0.43", "O6 -0.142 -0.193 1.475 -1.41 -0.92", "O7 1.870 -1.546 0.718 -1.38 -0.50", "O8 -0.173 -3.001 1.423 -1.38 -0.39", "O9 -2.146 1.554 -0.338 -1.33 -1.21", "O10 0.507 3.340 -1.241 -1.33 -1.10", "O11 2.064 1.548 0.851 -1.33 -0.85", "O12 -0.133 3.243 1.509 -1.32 -0.80", "Ga13 -0.004 -4.541 0.057 +1.99 -0.29", "Ga14 1.738 -3.003 2.125 +2.00 -0.28", "Ga15 0.005 4.634 0.040 +2.00 -0.48", "Ga16 1.724 0.022 2.128 +1.99 -0.39"]}, "references": {"Al_Ga(0)": "One Al lies on a 6-fold site of Ga, with 6 O at 1.88 to 2.00 Å. The site of Ga that holds Al is of kind 2 of 2, which has 6 O at 1.94 to 2.07 Å in the perfect crystal.", "Ca_Ga(-1)": "One Ca lies on a 6-fold site of Ga, with 6 O at 2.16 to 2.32 Å. The site of Ga that holds Ca is of kind 2 of 2, which has 6 O at 1.94 to 2.07 Å in the perfect crystal."}, "primitive_cell_Å": ["0.0000 3.0398 0.0000", "-1.3888 0.0000 5.6410", "6.1283 -1.5199 0.0022"], "supercell_matrix": [[-2, -2, -1], [-4, 1, 0], [1, -1, -2]], "nearest_image_Å": 12.6}, "run_times": ["r²SCAN relaxation in VASP, with core levels and a triplet's single point, 3 runs (170 atoms): 1,098 to 2,406 s each on 16 vCPUs (AMD EPYC).", "r²SCAN relaxation of the perfect cell in VASP, with core levels (170 atoms): 1,010 s on 16 vCPUs (AMD EPYC).", "r²SCAN single point in VASP, and its Bader charges in critic2, 4 runs (170 atoms): 614 to 1,032 s each on 16 vCPUs (AMD EPYC).", "r²SCAN single points without a core hole and with each, in VASP, from a semilocal warm-up, 4 runs (170 atoms): 685 to 2,640 s each on 16 vCPUs (AMD EPYC, Intel Xeon).", "HSE06 single point without a core hole, in VASP, from a semilocal warm-up, 4 runs (170 atoms): 2,395 to 4,037 s each on 16 vCPUs (AMD EPYC).", "HSE06 single point with a core hole, in VASP, from a semilocal warm-up, 8 runs (170 atoms): 1,899 to 3,707 s each on 16 vCPUs (AMD EPYC, Intel Xeon).", "PBEsol single points without a core hole and with each, in VASP, from a semilocal warm-up, 4 runs (170 atoms): 481 to 1,234 s each on 16 vCPUs (AMD EPYC, Intel Xeon).", "PBEsol single point without a core hole, in VASP, from a semilocal warm-up (170 atoms): 371 s on 16 vCPUs (AMD EPYC)."]}